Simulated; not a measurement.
{"formula": "Rb2HgZn3F12", "space_group": "P2_1/m", "property": "Bader charges", "method": {"name": "r²SCAN, with Bader's analysis of the density", "program": "our DFT code", "known_error": "In our tests on over 100 crystals, our DFT code's and VASP's mean charges of an element differed by 0.01 e in the median, and by about 0.3 e at most, in perchlorates, where our DFT code's match a calculation with all the electrons."}, "notes": ["Sites are numbered by element in the order of the structure's list, and are given only where an element's atoms differ by 0.05 e or more.", "A Bader charge is not an oxidation state: in a salt it's usually smaller, and in an alloy it also counts how the atoms share the space.", "Our own script averages the atoms' charges, and gives any maximum of the density on a bond between two like atoms of a non-metal or metalloid to those atoms.", "Electrons between the atoms, as in an electride, count as an atom's unless the density has a maximum there.", "The values leave out spin–orbit coupling.", "The remaining notes are on the crystal's structure and ground state.", "Without a U, r²SCAN can turn an insulating oxide or halide with moments into a metal.", "r²SCAN can give a metal moments that are too large, or that the real one lacks, and can choose the wrong order."], "values": {"mean_charges_e": {"Rb": 0.93, "Hg": 1.54, "Zn": 1.64, "F": -0.69}, "charges_of_unlike_sites_e": {"Zn1": 1.61, "Zn2": 1.64, "Zn3": 1.66, "F1": -0.73, "F2": -0.69, "F3": -0.71, "F4": -0.67, "F5": -0.73, "F6": -0.66, "F7": -0.72, "F8": -0.66}, "mean_basin_volumes_Å3": {"Rb": 27.7, "Hg": 15.7, "Zn": 7.8, "F": 14.6}}, "structure": {"cell": {"a": 7.193, "b": 7.365, "c": 10.202, "beta": 91.15}, "sites": [["Rb", "2e", 0.006, 0.25, 0.3614], ["Rb", "2e", 0.4937, 0.25, 0.132], ["Hg", "2e", 0.7182, 0.25, 0.7817], ["Zn", "2a", 0, 0, 0], ["Zn", "2d", 0.5, 0, 0.5], ["Zn", "2e", 0.188, 0.25, 0.7183], ["F", "2e", 0.0452, 0.25, 0.0589], ["F", "2e", 0.4016, 0.25, 0.8297], ["F", "2e", 0.5535, 0.25, 0.4549], ["F", "2e", 0.9557, 0.25, 0.6252], ["F", "4f", 0.0762, 0.0517, 0.8238], ["F", "4f", 0.2674, 0.5587, 0.0593], ["F", "4f", 0.2799, 0.0613, 0.5976], ["F", "4f", 0.3409, 0.5109, 0.3331]], "relaxed_in": "r²SCAN", "starting_structure": "a calculated one from the Alexandria database"}, "ground_state": {"method": "r²SCAN", "program": "our DFT code", "energy_above_hull_meV_per_atom": 10, "magnetic_order": "ferromagnetic"}, "notes_on_the_results": {"notes": ["The remaining notes are on the crystal's structure and ground state.", "The crystal's relaxation began in space group R-3m with 18 atoms in the primitive cell, and didn't keep that symmetry.", "The ground state's Fermi level lies about 0.5 eV below a gap of about 3.7 eV, with 4 holes between them for every 36 atoms."]}, "run_times": {"this_property": ["Our DFT code, r²SCAN single point with Bader charges (72 atoms, 128 k-points, spin-polarised): 34 min on 16 vCPUs (Intel Xeon)."]}}